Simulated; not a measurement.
{"formula": "KCdSb", "space_group": "P4/nmm", "property": "point defect", "of": {"defect": "K on Cd's site"}, "method": {"name": "r²SCAN+rVV10 supercell at one k-point, searched from several starting structures in PBEsol, corrected for its size, and set against HSE06's band edges", "program": "VASP 6.6.1, with our DFT code for the band edges and the permittivity, and pydefect 0.10.1 for the correction", "known_error": "This sort of defect wasn't checked systematically, but donors' levels deeper than 0.1 eV were 0.4 eV from measured ones on average, and anion vacancies' 0.6 eV; formation energies were 0.5 eV off for Schottky and Frenkel pairs, nearly all in halides, and a like calculation of neutral oxygen vacancies was 0.8 eV off; those tests had no host whose gap r²SCAN closes."}, "notes": ["Charges from +1 to −1 were calculated, in a supercell of 48 atoms whose images lie 12.6 Å apart. There, at one mean-value k-point, away from Γ, VASP relaxed seven defect structures with PBEsol, and then, with r²SCAN+rVV10, the best at each charge that the defect held. A relaxation stops, often at its first step in the second functional, once it is predicted to gain under 4 meV more in the first or 8 meV in the second, and that gain is counted. One that runs out of steps may have up to 50 meV left. The size correction (after Kumagai and Oba) uses a static permittivity of 9.7 to 19.0 by axis, from our DFT code's perturbation theory with r²SCAN. That functional gives this crystal a direct gap of only 0.08 eV, so the permittivity is a rough one, from a coarse k-mesh that avoids the points of high symmetry.", "Only the nearest neighbours are listed, so longer bonds may be left out.", "The remaining notes are on the crystal's structure and ground state.", "A real form can lie above another if it is made at high pressure or temperature. DFT can also misrank two forms, as r²SCAN puts rutile above anatase, and hcp Co above bcc."], "caution": "Some of these results are doubtful; see the notes after them.", "values": {"host_band_gap_eV": 0.37, "stable_charges": [0, -1], "transition_levels": [{"charges": "0/-1", "above_valence_band_eV": 0.03, "below_conduction_band_eV": 0.34, "kind": "shallow acceptor"}], "formation_energy_with_fermi_level_at_valence_band_top_eV": {"0": 1.01, "-1": 1.04}, "formation_energy_with_fermi_level_in_mid_gap_eV": 0.86, "growth_for_these_energies": {"favours_the_defect": "most", "chemical_potentials_from_elements_at_0_K_eV": {"K": -0.63, "Cd": -0.41}, "in_equilibrium_with": ["solid KSb from the Materials Project", "solid K₁₁Cd₂Sb₅ from the Materials Project"]}, "opposite_growth": {"chemical_potentials_from_elements_at_0_K_eV": {"K": -1.34, "Cd": 0.0}, "in_equilibrium_with": ["elemental Cd", "solid KCd₄Sb₃ (structure by analogy)"], "adds_to_formation_energy_eV": 1.12}}, "structure": {"origin_choice": 2, "cell": {"a": 4.786, "c": 8.218}, "sites": [["K", "2c", 0.25, 0.25, 0.3431], ["Cd", "2a", 0.75, 0.25, 0], ["Sb", "2c", 0.25, 0.25, 0.7877]], "relaxed_in": "r²SCAN+rVV10", "starting_structure": "a calculated one from the Materials Project"}, "ground_state": {"method": "r²SCAN+rVV10", "program": "our DFT code", "energy_above_hull_meV_per_atom": 6, "magnetic_order": "none"}, "notes_on_the_results": {"notes": ["Aligned by the mean electrostatic potential, HSE06's valence-band top lies 0.12 eV below r²SCAN+rVV10's, and its conduction-band bottom 0.22 eV above r²SCAN+rVV10's, whose gap is 0.04 eV with the supercell's settings. Since its bands meet or nearly do, r²SCAN+rVV10's edges needn't be the same states as HSE06's, so whatever rests on them is rough. Spin–orbit coupling is left out, and may narrow that gap by up to a few tenths of an eV. Unless it is said below, a deep level stays put while those edges move, so its depth changes by that edge's shift.", "The level (0/−1) is shallow: no deeper state of its hole was found by a search that began in PBEsol, and a hydrogen-like model with a calculated band mass of 0.51 free-electron masses binds it by roughly 0.03 eV.", "At a charge of −1, it has 4 Sb at 3.19 Å, 4 Cd at 3.38 Å and 4 K at 3.70 Å, where Cd had 4 Sb at 2.96 Å, 4 Cd at 3.38 Å and 4 K at 3.70 Å.", "The remaining notes are on the crystal's structure and ground state.", "The crystal lies 6 meV per atom above another structure of this formula, one built by analogy with a form of NaCdSb, in space group Pnma.", "In r²SCAN+rVV10, a gap as narrow as this crystal's is often half the real one, or less."]}, "run_times": {"this_property": ["Our DFT code, r²SCAN single point, 2 runs (6 atoms): 9 s (75 k-points) and 17 s (486 k-points) on 4 vCPUs.", "Our DFT code, r²SCAN single point with band energies, 4 runs (6 atoms, 256 k-points): from 11 s (bands at 4 k-points) to 20 s (bands at 126 k-points) on 4 vCPUs (AMD EPYC), summing to 58 s.", "Our DFT code, HSE06 single point with band energies, 6 runs (6 atoms, 72 k-points): from 50 s (bands at 3 k-points) to 77 s (bands at 6 k-points) on 16 vCPUs (AMD EPYC), summing to 6.1 min.", "Our DFT code, r²SCAN single point with band energies (6 atoms, 108 k-points, bands at 4 k-points): 6 s on 4 vCPUs (AMD EPYC).", "Our DFT code, r²SCAN DFPT permittivity and Born charges with their ground state (6 atoms, 75 k-points): 4.0 min on 4 vCPUs (AMD EPYC).", "Our DFT code, r²SCAN DFPT Γ-point phonons with their ground state (6 atoms, 75 k-points): 8.1 min on 4 vCPUs (AMD EPYC).", "pydefect, finite-size charge corrections, 6 runs: 2 s each on 4 vCPUs, summing to 12 s.", "Its runs, timed or not, include those on the perfect crystal, and any on an element, but not those behind its hull of competing phases."]}}